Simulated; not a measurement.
{"fragment": "CF2C(O)CHC(CF3)O", "formula": "C5HO2F5", "face": "Cu(111)", "about": "Part of a network of reactions for the thermal atomic layer deposition of Cu on itself. The slab was cut from the crystal at rev-vdW-DF2's lattice (a = 3.608 Å), and is 6.2 Å thick, with its lowest 50% of atoms held. In rev-vdW-DF2's tests of this slab with Cl, CO and an adatom, a finer k-mesh than the energies' moved an energy of adsorption by up to 0.02 eV (1.4%), a wider cell (where the site was the same) by 0.03 eV (2.2%), and more held layers by 0.04 eV (3.0%), where the percentages are of those energies' mean size.", "method": "Plane-wave PAW DFT. rev-vdW-DF2 made the structures and vibrations, from starts that learned potentials proposed, and r²SCAN+rVV10, optB88-vdW and RPBE are single points on those structures. optB88-vdW is close kin to rev-vdW-DF2, so their agreement shows little, and RPBE has no dispersion, so it binds large fragments too weakly. A star marks what is adsorbed. Each fragment is alone in its cell on a clean face, where a film that grows is crowded and rough. Energies are electronic, with no zero-point energy unless they say so. The slab is Cu100, with its lowest 50 atoms held, in a cell of 1.41 nm² by 25 Å, with a dipole correction. Its k-mesh is 2×2 shifted for structures and 3×3 shifted for energies, which are extrapolated from a Gaussian smearing of 0.2 eV. Each energy had a search for lower electronic states. rev-vdW-DF2's also tested for a magnet, and the other methods have spin only where it found one. Free molecules and solids were relaxed in rev-vdW-DF2 too, in cells and meshes of their own, and each method has one cutoff for them and the slab. Atoms count as bonded within 1.22 times the sum of their covalent radii plus 0.1 Å, and hollows of different stacking aren't told apart. Wavenumbers are with the slab held still, so by the reduced mass the stretch of a bond to one of its atoms is too low, by up to about half where that atom is much the lighter.", "search": "The learned potential PET-MAD relaxed 112 starts, which were made by docking it at random sites. It then tried 96 changes to the lowest. Another learned potential relaxed 144 more starts. DFT relaxed 4 of the proposed structures.", "known_errors": ["Against 9 binding energies of H, O and small molecules on Ru, Rh and Ir, derived from measurements, the mean absolute error was 0.33 eV (29% of the mean size) in rev-vdW-DF2, 0.49 (43%) in r²SCAN+rVV10, 0.33 (29%) in optB88-vdW and 0.29 (25%) in RPBE. In rev-vdW-DF2, all of them were too strong. RPBE's error is mostly that of NH₃ and two alkanes, which it binds too weakly or not at all. In rev-vdW-DF2, 7 differences between them of over 0.2 eV (0.61 on average) were 25% off, and 100% had the right sign. So rev-vdW-DF2 missed our pass mark (0.2 eV and 25%, with differences under 50% off and 85% right in sign). Trends between faces are barely tested. No measured case had a halogen, a precursor or a large ligand, or was on Mo or a compound.", "A random 75 early fragments were searched again, about three times as hard and from another seed. In rev-vdW-DF2 that found a state over 0.1 eV lower (3% of a mean formation energy) in 6 of them, by at most 0.8 eV. The larger ones among them had had about 50 to 65 starts on PET-MAD, where later ones have 112."], "formation_energy_eV": {"reaction": "2 H2O(g) + 5 CH4(g) + 5 HF(g) → CF2C(O)CHC(CF3)O* + 14 H2(g)", "rev-vdW-DF2": 9.69, "r²SCAN+rVV10": 10.01, "optB88-vdW": 9.32, "RPBE": 12.66, "range": "3.34 eV, 32% of their mean size (0.69 eV without RPBE)", "signs": "agree"}, "in_rev-vdW-DF2": {"bonded": "O to 1 Cu (×2); C to 1 Cu (×2)", "bonds_to_the_slab_Å": {"O1–Cu(s)": [2.0], "C3–Cu(s)": [2.26], "O6–Cu(s)": [2.04], "C11–Cu(s)": [2.02]}, "own_bonds_Å": {"O1–C2": 1.27, "C2–C3": 1.44, "C3–C5": 1.42, "C5–O6": 1.26, "C5–C7": 1.55, "C7–F8": 1.35, "C7–F9": 1.36, "C7–F10": 1.35, "C2–C11": 1.51, "C11–F12": 1.37, "C11–F13": 1.38}, "bader_charge_e": -1.08, "bader_charges_e": {"O1": -1.1, "C2": 0.8, "C3": -0.14, "C5": 0.84, "O6": -1.1, "C7": 1.75, "F8": -0.63, "F9": -0.63, "F10": -0.61, "C11": 0.94, "F12": -0.63, "F13": -0.64}, "work_function_eV": {"clean": 5.04, "with_it": 5.44}, "d_band_centre_of_the_bonded_atoms_when_clean_eV": -2.45, "largest_move_of_a_slab_atom_Å": 0.14, "wavenumbers_cm-1": "27 30 35 51 56 113 132 168 172 179 228 242 276 284 321 340 426 475 486 519 542 573 668 694 701 777 831 897 1001 1016 1077 1090 1120 1138 1214 1393 1420 1489 3099", "poses_and_their_eV_above_it_on_the_structures_mesh": [["O to 1 Cu (×2); C to 1 Cu (×2)", 0.0], ["O to 3 Cu (×2)", 0.14], ["O to 1 Cu; O to 2 Cu; C to 1 Cu", 0.21], ["O to 3 Cu (×2)", 0.26]], "structure_Å": "O1 0.00 0.00 2.01; C2 1.13 0.57 2.16; C3 2.38 -0.12 2.35; H4 3.19 0.47 2.78; C5 2.42 -1.53 2.55; O6 1.65 -2.39 2.04; C7 3.49 -2.08 3.53; F8 3.81 -3.35 3.25; F9 4.63 -1.34 3.50; F10 3.01 -2.03 4.79; C11 1.16 2.08 2.08; F12 0.06 2.63 2.70; F13 2.27 2.62 2.70; Cu(s) -0.23 -0.02 0.02; Cu(s) 2.51 0.05 0.10; Cu(s) 1.11 -2.24 0.07; Cu(s) 1.16 2.32 0.07"}, "run_times": ["a search for a fragment's poses with the learned potential PET-MAD (113 atoms): 1,185 s on 16 vCPUs (Intel Xeon).", "relaxations with a learned potential, and not DFT (113 atoms): 39 s on one shared H100.", "rev-vdW-DF2 relaxation of a slab, 5 runs (100 to 113 atoms): 52 to 619 s each on 16 vCPUs (AMD EPYC, Intel Xeon).", "rev-vdW-DF2 single point on a slab, with a search for lower electronic states, 3 runs (100 to 113 atoms): 39 to 812 s each on 16 vCPUs (AMD EPYC, Intel Xeon).", "r²SCAN+rVV10 single point on a slab, with a search for lower electronic states, 2 runs (100 to 113 atoms): 264 to 339 s each on 16 vCPUs (AMD EPYC).", "optB88-vdW single point on a slab, with a search for lower electronic states, 2 runs (100 to 113 atoms): 194 to 276 s each on 16 vCPUs (Intel Xeon).", "RPBE single point on a slab, with a search for lower electronic states, 2 runs (100 to 113 atoms): 82 to 118 s each on 16 vCPUs (AMD EPYC, Intel Xeon).", "rev-vdW-DF2 force constants of an adsorbate by finite differences in the DFT code, 3 runs (113 atoms): 961 to 4,079 s each on 16 vCPUs (AMD EPYC, Intel Xeon)."]}